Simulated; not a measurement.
{"material": "amorphous Y₀.₈Hf₀.₂O₀.₉₇N₀.₄₂ on GaN", "family": "amorphous insulators on GaN and silicon carbide", "design": {"channel": "GaN", "host": "Y", "guest": "Hf", "share": 0.2, "nitrogen": 0.3}, "what": "one periodic stack of partly crystallised Y₀.₈Hf₀.₂O₀.₉₇N₀.₄₂ and GaN(0001), with two interfaces", "formula": "Ga120Hf9Y36H18N142O48", "method": "Quenched from the melt with the learned potential PET-MAD, and partly relaxed in r²SCAN with the channel's inner planes held. The barriers use this stack's line-up, HSE06 edges for the channel, and dielectric-dependent PBE0 edges for the vibrating glass. The channel is two mirrored halves, whose backs are capped with hydrogen and face each other across a gap.", "check_against_measurements": {"summary": "Barriers for holes were compared with 18 photoemission values from three groups, mostly of simple oxides on GaN. A change of insulator within one group's values was 0.63 eV off, against 1.03 eV for predicting no change, but among the metal oxides alone it was hardly better than predicting no change. Barriers for electrons failed the same check (1.6 eV off, no better than no change), and oxynitrides, the interface's own dipole and the other properties are unchecked.", "properties": {"barrier for holes": {"bar": "missed, with an error in a change of 0.63 eV, where 0.5 was allowed and predicting no change gives 1.03", "least_change_taken_as_resolved": "0.65 eV"}}, "failed": {"barrier for electrons": "an error in a change of 1.63 eV, against a bar of 0.50 and 1.60 for predicting no change"}}, "known_limit": "Against 12 measured cases on GaN and SiC, ten of this method's conduction edges were within about 0.8 eV, as often high as low. MgO's was about 3 eV too low, and that of an oxide of Al and Ti 1.5 eV too high. So a change in the barrier for electrons between insulators was no better than predicting none.", "caveats": ["By our own rule, a cell is partly crystallised if its cations' strongest Bragg peak is over half a perfect crystal's. Glassy ones have 0.15 to 0.4 of it, and some lie between.", "The hybrid's gaps of these glasses can miss those of real films by about 2 eV either way. Silica's is 9.9 eV against a measured 8.9 (Afanas'ev and Stesmans, 2000), and MgO's barriers on GaN are 2.3 eV for holes and 0.1 for electrons, against a measured 1.2 and 2.8 (Supardan and colleagues, 2019)."], "quench_ps": 13.8, "partly_crystallised": true, "strongest_bragg_peak_of_the_cations": 0.584, "barriers_ev": {"electrons": 0.884, "holes": -0.081}, "r2scan_gap_at_one_k_point_ev": 1.793, "largest_force_left_ev_angstrom": 0.088, "structure_from_learned_potential": {"lattice_angstrom": [[9.567, 5.524, 0.0], [-9.567, 5.524, 0.0], [0.0, 0.0, 46.698]], "sites_fractional": [["Ga", 0.0008, 0.5053, 0.6044], ["Ga", 0.1785, 0.84, 0.6042], ["Ga", 0.9917, 0.9889, 0.5996], ["Ga", 0.1725, 0.3228, 0.6018], ["Ga", 0.3316, 0.6603, 0.6031], ["Ga", 0.3302, 0.1707, 0.5948], ["Ga", 0.4994, 0.5021, 0.6015], ["Ga", 0.6656, 0.8372, 0.5908], ["Ga", 0.5006, 0.001, 0.5971], ["Ga", 0.6508, 0.3186, 0.6022], ["Ga", 0.827, 0.6594, 0.6035], ["Ga", 0.8423, 0.1757, 0.6036], ["N", 0.1698, 0.6691, 0.5889], ["N", 0.3356, 0.0046, 0.5856], ["N", 0.1564, 0.1536, 0.5843], ["N", 0.3323, 0.4969, 0.5877], ["N", 0.4932, 0.8262, 0.5855], ["N", 0.4972, 0.3385, 0.5856], ["N", 0.6675, 0.6683, 0.5872], ["N", 0.833, 0.0054, 0.5863], ["N", 0.6731, 0.1668, 0.5865], ["N", 0.8247, 0.4918, 0.5896], ["N", 0.9986, 0.8234, 0.5889], ["N", 0.0092, 0.3394, 0.5892], ["Ga", 0.1667, 0.6667, 0.5466], ["Ga", 0.3323, 0.9992, 0.5441], ["Ga", 0.1649, 0.1658, 0.5435], ["Ga", 0.3329, 0.4997, 0.5457], ["Ga", 0.4963, 0.8315, 0.5436], ["Ga", 0.5011, 0.3348, 0.5442], ["Ga", 0.6673, 0.6643, 0.5443], ["Ga", 0.836, 0.0041, 0.544], ["Ga", 0.669, 0.1679, 0.5451], ["Ga", 0.8328, 0.4987, 0.5467], ["Ga", 0.0003, 0.8312, 0.5463], ["Ga", 0.0016, 0.3351, 0.5466], ["N", 0.0, 0.5, 0.5315], ["N", 0.1667, 0.8333, 0.5315], ["N", 0.0, 0.0, 0.5315], ["N", 0.1667, 0.3333, 0.5315], ["N", 0.3333, 0.6667, 0.5315], ["N", 0.3333, 0.1667, 0.5315], ["N", 0.5, 0.5, 0.5315], ["N", 0.6667, 0.8333, 0.5315], ["N", 0.5, 0.0, 0.5315], ["N", 0.6667, 0.3333, 0.5315], ["N", 0.8333, 0.6667, 0.5315], ["N", 0.8333, 0.1667, 0.5315], ["Ga", 0.0, 0.5, 0.4896], ["Ga", 0.1667, 0.8333, 0.4896], ["Ga", 0.0, 0.0, 0.4896], ["Ga", 0.1667, 0.3333, 0.4896], ["Ga", 0.3333, 0.6667, 0.4896], ["Ga", 0.3333, 0.1667, 0.4896], ["Ga", 0.5, 0.5, 0.4896], ["Ga", 0.6667, 0.8333, 0.4896], ["Ga", 0.5, 0.0, 0.4896], ["Ga", 0.6667, 0.3333, 0.4896], ["Ga", 0.8333, 0.6667, 0.4896], ["Ga", 0.8333, 0.1667, 0.4896], ["N", 0.1667, 0.6667, 0.4759], ["N", 0.3333, 1.0, 0.4759], ["N", 0.1667, 0.1667, 0.4759], ["N", 0.3333, 0.5, 0.4759], ["N", 0.5, 0.8333, 0.4759], ["N", 0.5, 0.3333, 0.4759], ["N", 0.6667, 0.6667, 0.4759], ["N", 0.8333, 1.0, 0.4759], ["N", 0.6667, 0.1667, 0.4759], ["N", 0.8333, 0.5, 0.4759], ["N", 0.0, 0.8333, 0.4759], ["N", 1.0, 0.3333, 0.4759], ["Ga", 0.1667, 0.6667, 0.434], ["Ga", 0.3333, 1.0, 0.434], ["Ga", 0.1667, 0.1667, 0.434], ["Ga", 0.3333, 0.5, 0.434], ["Ga", 0.5, 0.8333, 0.434], ["Ga", 0.5, 0.3333, 0.434], ["Ga", 0.6667, 0.6667, 0.434], ["Ga", 0.8333, 1.0, 0.434], ["Ga", 0.6667, 0.1667, 0.434], ["Ga", 0.8333, 0.5, 0.434], ["Ga", 0.0, 0.8333, 0.434], ["Ga", 1.0, 0.3333, 0.434], ["N", 0.0, 0.5, 0.4203], ["N", 0.1667, 0.8333, 0.4203], ["N", 0.0, 0.0, 0.4203], ["N", 0.1667, 0.3333, 0.4203], ["N", 0.3333, 0.6667, 0.4203], ["N", 0.3333, 0.1667, 0.4203], ["N", 0.5, 0.5, 0.4203], ["N", 0.6667, 0.8333, 0.4203], ["N", 0.5, 0.0, 0.4203], ["N", 0.6667, 0.3333, 0.4203], ["N", 0.8333, 0.6667, 0.4203], ["N", 0.8333, 0.1667, 0.4203], ["Ga", 0.0, 0.5, 0.3784], ["Ga", 0.1667, 0.8333, 0.3784], ["Ga", 0.0, 0.0, 0.3784], ["Ga", 0.1667, 0.3333, 0.3784], ["Ga", 0.3333, 0.6667, 0.3784], ["Ga", 0.3333, 0.1667, 0.3784], ["Ga", 0.5, 0.5, 0.3784], ["Ga", 0.6667, 0.8333, 0.3784], ["Ga", 0.5, 0.0, 0.3784], ["Ga", 0.6667, 0.3333, 0.3784], ["Ga", 0.8333, 0.6667, 0.3784], ["Ga", 0.8333, 0.1667, 0.3784], ["N", 0.1667, 0.6667, 0.3647], ["N", 0.3333, 1.0, 0.3647], ["N", 0.1667, 0.1667, 0.3647], ["N", 0.3333, 0.5, 0.3647], ["N", 0.5, 0.8333, 0.3647], ["N", 0.5, 0.3333, 0.3647], ["N", 0.6667, 0.6667, 0.3647], ["N", 0.8333, 1.0, 0.3647], ["N", 0.6667, 0.1667, 0.3647], ["N", 0.8333, 0.5, 0.3647], ["N", 0.0, 0.8333, 0.3647], ["N", 1.0, 0.3333, 0.3647], ["H", 0.3333, 1.0, 0.3428], ["H", 0.1667, 0.1667, 0.3428], ["H", 0.3333, 0.5, 0.3428], ["H", 0.5, 0.8333, 0.3428], ["H", 0.6667, 0.6667, 0.3428], ["H", 0.6667, 0.1667, 0.3428], ["H", 0.8333, 0.5, 0.3428], ["H", 0.0, 0.8333, 0.3428], ["H", 1.0, 0.3333, 0.3428], ["Ga", 0.9976, 0.5034, 0.9979], ["Ga", 0.1837, 0.832, 0.995], ["Ga", 0.0125, 0.0056, 0.9946], ["Ga", 0.1695, 0.3481, 0.998], ["Ga", 0.3564, 0.679, 0.001], ["Ga", 0.3388, 0.1823, 0.9961], ["Ga", 0.5025, 0.5108, 0.0066], ["Ga", 0.652, 0.827, 0.0002], ["Ga", 0.5034, 0.0159, 0.011], ["Ga", 0.6695, 0.3413, 0.9992], ["Ga", 0.8298, 0.6772, 0.9991], ["Ga", 0.82, 0.1513, 0.9993], ["N", 0.1751, 0.6646, 0.0122], ["N", 0.3319, 0.0115, 0.0125], ["N", 0.1707, 0.1775, 0.0114], ["N", 0.3336, 0.5037, 0.0158], ["N", 0.5035, 0.8511, 0.0181], ["N", 0.5039, 0.3413, 0.0133], ["N", 0.6686, 0.6732, 0.0166], ["N", 0.8336, 0.9904, 0.0118], ["N", 0.6724, 0.1803, 0.016], ["N", 0.8342, 0.5096, 0.0129], ["N", 0.011, 0.8365, 0.0101], ["N", 0.9929, 0.3295, 0.0115], ["Ga", 0.1673, 0.6663, 0.0545], ["Ga", 0.3289, 0.0006, 0.0558], ["Ga", 0.1667, 0.1681, 0.0539], ["Ga", 0.3315, 0.4995, 0.057], ["Ga", 0.5005, 0.8332, 0.0584], ["Ga", 0.5003, 0.3325, 0.0557], ["Ga", 0.6686, 0.6683, 0.0574], ["Ga", 0.8343, 0.9983, 0.0544], ["Ga", 0.6706, 0.1708, 0.0575], ["Ga", 0.8339, 0.5018, 0.0549], ["Ga", 0.0019, 0.8344, 0.0535], ["Ga", 0.9994, 0.3332, 0.0543], ["N", 0.0, 0.5, 0.0693], ["N", 0.1667, 0.8333, 0.0693], ["N", 0.0, 0.0, 0.0693], ["N", 0.1667, 0.3333, 0.0693], ["N", 0.3333, 0.6667, 0.0693], ["N", 0.3333, 0.1667, 0.0693], ["N", 0.5, 0.5, 0.0693], ["N", 0.6667, 0.8333, 0.0693], ["N", 0.5, 0.0, 0.0693], ["N", 0.6667, 0.3333, 0.0693], ["N", 0.8333, 0.6667, 0.0693], ["N", 0.8333, 0.1667, 0.0693], ["Ga", 0.0, 0.5, 0.1112], ["Ga", 0.1667, 0.8333, 0.1112], ["Ga", 0.0, 0.0, 0.1112], ["Ga", 0.1667, 0.3333, 0.1112], ["Ga", 0.3333, 0.6667, 0.1112], ["Ga", 0.3333, 0.1667, 0.1112], ["Ga", 0.5, 0.5, 0.1112], ["Ga", 0.6667, 0.8333, 0.1112], ["Ga", 0.5, 0.0, 0.1112], ["Ga", 0.6667, 0.3333, 0.1112], ["Ga", 0.8333, 0.6667, 0.1112], ["Ga", 0.8333, 0.1667, 0.1112], ["N", 0.1667, 0.6667, 0.1249], ["N", 0.3333, 1.0, 0.1249], ["N", 0.1667, 0.1667, 0.1249], ["N", 0.3333, 0.5, 0.1249], ["N", 0.5, 0.8333, 0.1249], ["N", 0.5, 0.3333, 0.1249], ["N", 0.6667, 0.6667, 0.1249], ["N", 0.8333, 1.0, 0.1249], ["N", 0.6667, 0.1667, 0.1249], ["N", 0.8333, 0.5, 0.1249], ["N", 0.0, 0.8333, 0.1249], ["N", 1.0, 0.3333, 0.1249], ["Ga", 0.1667, 0.6667, 0.1668], ["Ga", 0.3333, 1.0, 0.1668], ["Ga", 0.1667, 0.1667, 0.1668], ["Ga", 0.3333, 0.5, 0.1668], ["Ga", 0.5, 0.8333, 0.1668], ["Ga", 0.5, 0.3333, 0.1668], ["Ga", 0.6667, 0.6667, 0.1668], ["Ga", 0.8333, 1.0, 0.1668], ["Ga", 0.6667, 0.1667, 0.1668], ["Ga", 0.8333, 0.5, 0.1668], ["Ga", 0.0, 0.8333, 0.1668], ["Ga", 1.0, 0.3333, 0.1668], ["N", 0.0, 0.5, 0.1806], ["N", 0.1667, 0.8333, 0.1806], ["N", 0.0, 0.0, 0.1806], ["N", 0.1667, 0.3333, 0.1806], ["N", 0.3333, 0.6667, 0.1806], ["N", 0.3333, 0.1667, 0.1806], ["N", 0.5, 0.5, 0.1806], ["N", 0.6667, 0.8333, 0.1806], ["N", 0.5, 0.0, 0.1806], ["N", 0.6667, 0.3333, 0.1806], ["N", 0.8333, 0.6667, 0.1806], ["N", 0.8333, 0.1667, 0.1806], ["Ga", 0.0, 0.5, 0.2225], ["Ga", 0.1667, 0.8333, 0.2225], ["Ga", 0.0, 0.0, 0.2225], ["Ga", 0.1667, 0.3333, 0.2225], ["Ga", 0.3333, 0.6667, 0.2225], ["Ga", 0.3333, 0.1667, 0.2225], ["Ga", 0.5, 0.5, 0.2225], ["Ga", 0.6667, 0.8333, 0.2225], ["Ga", 0.5, 0.0, 0.2225], ["Ga", 0.6667, 0.3333, 0.2225], ["Ga", 0.8333, 0.6667, 0.2225], ["Ga", 0.8333, 0.1667, 0.2225], ["N", 0.1667, 0.6667, 0.2362], ["N", 0.3333, 1.0, 0.2362], ["N", 0.1667, 0.1667, 0.2362], ["N", 0.3333, 0.5, 0.2362], ["N", 0.5, 0.8333, 0.2362], ["N", 0.5, 0.3333, 0.2362], ["N", 0.6667, 0.6667, 0.2362], ["N", 0.8333, 1.0, 0.2362], ["N", 0.6667, 0.1667, 0.2362], ["N", 0.8333, 0.5, 0.2362], ["N", 0.0, 0.8333, 0.2362], ["N", 1.0, 0.3333, 0.2362], ["H", 0.3333, 1.0, 0.258], ["H", 0.1667, 0.1667, 0.258], ["H", 0.3333, 0.5, 0.258], ["H", 0.5, 0.8333, 0.258], ["H", 0.6667, 0.6667, 0.258], ["H", 0.6667, 0.1667, 0.258], ["H", 0.8333, 0.5, 0.258], ["H", 0.0, 0.8333, 0.258], ["H", 1.0, 0.3333, 0.258], ["N", 0.771, 0.3489, 0.9063], ["Y", 0.2615, 0.888, 0.7302], ["Y", 0.6582, 0.765, 0.6645], ["N", 0.963, 0.4055, 0.8524], ["O", 0.4365, 0.057, 0.7584], ["Y", 0.8459, 0.9357, 0.7763], ["O", 0.9415, 0.9601, 0.6382], ["N", 0.9406, 0.0799, 0.7344], ["O", 0.6354, 0.2381, 0.8062], ["O", 0.4258, 0.7316, 0.9164], ["Y", 0.0111, 0.81, 0.6614], ["O", 0.5131, 0.6346, 0.6982], ["Y", 0.9368, 0.7447, 0.8087], ["O", 0.8078, 0.8513, 0.6978], ["O", 0.7636, 0.6793, 0.9617], ["O", 0.315, 0.7173, 0.7204], ["N", 0.975, 0.4989, 0.9574], ["O", 0.0496, 0.0117, 0.8005], ["Y", 0.5654, 0.8706, 0.8804], ["N", 0.6227, 0.9465, 0.6812], ["N", 0.1175, 0.0561, 0.6859], ["O", 0.4882, 0.471, 0.8212], ["O", 0.2688, 0.4514, 0.7422], ["O", 0.2645, 0.095, 0.9068], ["N", 0.9579, 0.7212, 0.9026], ["Y", 0.5633, 0.2171, 0.7219], ["O", 0.8002, 0.5939, 0.8522], ["Y", 0.3402, 0.4632, 0.6692], ["O", 0.5162, 0.0254, 0.9063], ["Y", 0.3719, 0.8319, 0.6678], ["Y", 0.5332, 0.1125, 0.8447], ["Y", 0.5905, 0.4182, 0.784], ["Hf", 0.731, 0.9779, 0.718], ["O", 0.3177, 0.0398, 0.8305], ["N", 0.5664, 0.2498, 0.6388], ["O", 0.1584, 0.2733, 0.8337], ["O", 0.4109, 0.0269, 0.6937], ["N", 0.2505, 0.8264, 0.9566], ["Hf", 0.8475, 0.2546, 0.8815], ["O", 0.0011, 0.5398, 0.6433], ["O", 0.5825, 0.6883, 0.8642], ["O", 0.9965, 0.4698, 0.7276], ["Y", 0.9397, 0.2639, 0.7497], ["N", 0.0354, 0.7658, 0.7075], ["Hf", 0.6638, 0.1287, 0.659], ["Y", 0.1285, 0.9045, 0.9291], ["O", 0.5152, 0.9715, 0.6347], ["O", 0.5956, 0.484, 0.914], ["O", 0.6714, 0.3258, 0.9595], ["Y", 0.5646, 0.4755, 0.8656], ["Y", 0.5142, 0.2334, 0.9187], ["O", 0.0844, 0.7218, 0.8383], ["O", 0.5229, 0.5271, 0.6411], ["Y", 0.5544, 0.7017, 0.8159], ["Y", 0.1898, 0.4479, 0.8661], ["Y", 0.2778, 0.4186, 0.7965], ["O", 0.4904, 0.2527, 0.87], ["O", 0.2141, 0.4163, 0.9597], ["Y", 0.2108, 0.2487, 0.9326], ["Y", 0.1913, 0.597, 0.9379], ["O", 0.3571, 0.6554, 0.7784], ["O", 0.0705, 0.4245, 0.7832], ["Hf", 0.9972, 0.9259, 0.7199], ["O", 0.9002, 0.7927, 0.758], ["N", 0.2188, 0.2644, 0.6378], ["N", 0.9609, 0.2391, 0.9148], ["N", 0.2196, 0.8874, 0.6432], ["O", 0.3532, 0.651, 0.6432], ["O", 0.8415, 0.1476, 0.7914], ["O", 0.7985, 0.6561, 0.644], ["O", 0.0091, 0.0075, 0.8686], ["Y", 0.8645, 0.0248, 0.9342], ["O", 0.3522, 0.2842, 0.7731], ["Y", 0.569, 0.654, 0.933], ["Y", 0.8307, 0.7957, 0.873], ["N", 0.7899, 0.8357, 0.8209], ["Y", 0.2442, 0.1508, 0.8631], ["Hf", 0.1793, 0.5869, 0.7517], ["O", 0.1839, 0.0339, 0.7421], ["Y", 0.6348, 0.433, 0.6657], ["N", 0.4278, 0.3148, 0.6933], ["Hf", 0.9825, 0.5988, 0.8716], ["Y", 0.2678, 0.7487, 0.8128], ["Y", 0.2467, 0.2488, 0.7248], ["Hf", 0.0402, 0.1512, 0.6605], ["O", 0.4923, 0.9012, 0.8196], ["N", 0.8643, 0.1966, 0.6454], ["N", 0.625, 0.8663, 0.7528], ["Y", 0.8954, 0.6024, 0.7424], ["O", 0.3706, 0.2256, 0.9575], ["Y", 0.9646, 0.4077, 0.6782], ["N", 0.1485, 0.7381, 0.7705], ["O", 0.1151, 0.3324, 0.6869], ["O", 0.3085, 0.5902, 0.8323], ["Y", 0.6017, 0.0369, 0.7796], ["Hf", 0.4794, 0.6607, 0.7411], ["Y", 0.2584, 0.0698, 0.7871], ["O", 0.7194, 0.1487, 0.7365], ["O", 0.1414, 0.5893, 0.8931], ["Y", 0.8106, 0.5527, 0.9336], ["O", 0.7321, 0.3048, 0.6864], ["N", 0.0467, 0.0285, 0.9541], ["Y", 0.8734, 0.3683, 0.8096], ["N", 0.5032, 0.7205, 0.9716], ["O", 0.2982, 0.3562, 0.8893], ["N", 0.7434, 0.0947, 0.9613], ["O", 0.7179, 0.8467, 0.9089], ["O", 0.6765, 0.4214, 0.741], ["Hf", 0.8408, 0.299, 0.9434], ["Y", 0.9326, 0.0815, 0.8338], ["Y", 0.3295, 0.1245, 0.6625], ["O", 0.8351, 0.5328, 0.7905], ["O", 0.5643, 0.5952, 0.77], ["N", 0.728, 0.0764, 0.8587], ["Y", 0.4825, 0.9085, 0.946]]}, "structure_after_r2scan": {"lattice_angstrom": [[9.567, 5.524, 0.0], [-9.567, 5.524, 0.0], [0.0, 0.0, 46.698]], "sites_fractional": [["Ga", 0.9997, 0.5034, 0.6045], ["Ga", 0.1798, 0.8382, 0.6045], ["Ga", 0.9901, 0.9848, 0.5993], ["Ga", 0.1722, 0.3195, 0.6017], ["Ga", 0.3309, 0.657, 0.6032], ["Ga", 0.3252, 0.1734, 0.5985], ["Ga", 0.4997, 0.4995, 0.602], ["Ga", 0.6639, 0.8365, 0.5912], ["Ga", 0.4982, 0.9999, 0.5979], ["Ga", 0.6487, 0.3151, 0.6027], ["Ga", 0.8265, 0.6567, 0.6034], ["Ga", 0.8424, 0.1733, 0.6036], ["N", 0.1695, 0.6665, 0.5888], ["N", 0.3346, 0.0074, 0.5866], ["N", 0.1526, 0.1506, 0.5839], ["N", 0.3324, 0.494, 0.5878], ["N", 0.4912, 0.8248, 0.5856], ["N", 0.4954, 0.3356, 0.5862], ["N", 0.6667, 0.6676, 0.5875], ["N", 0.8324, 0.0032, 0.5862], ["N", 0.672, 0.164, 0.5867], ["N", 0.8238, 0.4892, 0.5894], ["N", 0.9985, 0.8204, 0.5887], ["N", 0.0093, 0.3381, 0.5893], ["Ga", 0.1667, 0.6665, 0.5468], ["Ga", 0.3322, 0.0006, 0.5451], ["Ga", 0.1653, 0.1653, 0.5437], ["Ga", 0.333, 0.4993, 0.546], ["Ga", 0.496, 0.8315, 0.5439], ["Ga", 0.5, 0.3338, 0.545], ["Ga", 0.667, 0.6641, 0.5447], ["Ga", 0.8361, 0.004, 0.5442], ["Ga", 0.6688, 0.1676, 0.5455], ["Ga", 0.8323, 0.4979, 0.5469], ["Ga", 0.0005, 0.8308, 0.5464], ["Ga", 0.0019, 0.335, 0.5468], ["N", 0.0, 0.5, 0.5315], ["N", 0.1667, 0.8333, 0.5315], ["N", 0.0, 0.0, 0.5315], ["N", 0.1667, 0.3333, 0.5315], ["N", 0.3333, 0.6667, 0.5315], ["N", 0.3333, 0.1667, 0.5315], ["N", 0.5, 0.5, 0.5315], ["N", 0.6667, 0.8333, 0.5315], ["N", 0.5, 0.0, 0.5315], ["N", 0.6667, 0.3333, 0.5315], ["N", 0.8333, 0.6667, 0.5315], ["N", 0.8333, 0.1667, 0.5315], ["Ga", 0.0, 0.5, 0.4896], ["Ga", 0.1667, 0.8333, 0.4896], ["Ga", 0.0, 0.0, 0.4896], ["Ga", 0.1667, 0.3333, 0.4896], ["Ga", 0.3333, 0.6667, 0.4896], ["Ga", 0.3333, 0.1667, 0.4896], ["Ga", 0.5, 0.5, 0.4896], ["Ga", 0.6667, 0.8333, 0.4896], ["Ga", 0.5, 0.0, 0.4896], ["Ga", 0.6667, 0.3333, 0.4896], ["Ga", 0.8333, 0.6667, 0.4896], ["Ga", 0.8333, 0.1667, 0.4896], ["N", 0.1667, 0.6667, 0.4759], ["N", 0.3333, 1.0, 0.4759], ["N", 0.1667, 0.1667, 0.4759], ["N", 0.3333, 0.5, 0.4759], ["N", 0.5, 0.8333, 0.4759], ["N", 0.5, 0.3333, 0.4759], ["N", 0.6667, 0.6667, 0.4759], ["N", 0.8333, 1.0, 0.4759], ["N", 0.6667, 0.1667, 0.4759], ["N", 0.8333, 0.5, 0.4759], ["N", 0.0, 0.8333, 0.4759], ["N", 1.0, 0.3333, 0.4759], ["Ga", 0.1667, 0.6667, 0.434], ["Ga", 0.3333, 1.0, 0.434], ["Ga", 0.1667, 0.1667, 0.434], ["Ga", 0.3333, 0.5, 0.434], ["Ga", 0.5, 0.8333, 0.434], ["Ga", 0.5, 0.3333, 0.434], ["Ga", 0.6667, 0.6667, 0.434], ["Ga", 0.8333, 1.0, 0.434], ["Ga", 0.6667, 0.1667, 0.434], ["Ga", 0.8333, 0.5, 0.434], ["Ga", 0.0, 0.8333, 0.434], ["Ga", 1.0, 0.3333, 0.434], ["N", 0.0, 0.5, 0.4203], ["N", 0.1667, 0.8333, 0.4203], ["N", 0.0, 0.0, 0.4203], ["N", 0.1667, 0.3333, 0.4203], ["N", 0.3333, 0.6667, 0.4203], ["N", 0.3333, 0.1667, 0.4203], ["N", 0.5, 0.5, 0.4203], ["N", 0.6667, 0.8333, 0.4203], ["N", 0.5, 0.0, 0.4203], ["N", 0.6667, 0.3333, 0.4203], ["N", 0.8333, 0.6667, 0.4203], ["N", 0.8333, 0.1667, 0.4203], ["Ga", 0.0, 0.5, 0.3784], ["Ga", 0.1667, 0.8333, 0.3784], ["Ga", 0.0, 0.0, 0.3784], ["Ga", 0.1667, 0.3333, 0.3784], ["Ga", 0.3333, 0.6667, 0.3784], ["Ga", 0.3333, 0.1667, 0.3784], ["Ga", 0.5, 0.5, 0.3784], ["Ga", 0.6667, 0.8333, 0.3784], ["Ga", 0.5, 0.0, 0.3784], ["Ga", 0.6667, 0.3333, 0.3784], ["Ga", 0.8333, 0.6667, 0.3784], ["Ga", 0.8333, 0.1667, 0.3784], ["N", 0.1667, 0.6667, 0.3647], ["N", 0.3333, 1.0, 0.3647], ["N", 0.1667, 0.1667, 0.3647], ["N", 0.3333, 0.5, 0.3647], ["N", 0.5, 0.8333, 0.3647], ["N", 0.5, 0.3333, 0.3647], ["N", 0.6667, 0.6667, 0.3647], ["N", 0.8333, 1.0, 0.3647], ["N", 0.6667, 0.1667, 0.3647], ["N", 0.8333, 0.5, 0.3647], ["N", 0.0, 0.8333, 0.3647], ["N", 1.0, 0.3333, 0.3647], ["H", 0.3333, 1.0, 0.3428], ["H", 0.1667, 0.1667, 0.3428], ["H", 0.3333, 0.5, 0.3428], ["H", 0.5, 0.8333, 0.3428], ["H", 0.6667, 0.6667, 0.3428], ["H", 0.6667, 0.1667, 0.3428], ["H", 0.8333, 0.5, 0.3428], ["H", 0.0, 0.8333, 0.3428], ["H", 1.0, 0.3333, 0.3428], ["Ga", 0.9957, 0.498, 0.9979], ["Ga", 0.1828, 0.8281, 0.9955], ["Ga", 0.0118, 0.0013, 0.9947], ["Ga", 0.1688, 0.3434, 0.9986], ["Ga", 0.3508, 0.6702, 0.0017], ["Ga", 0.3401, 0.1827, 0.9964], ["Ga", 0.5027, 0.5221, 0.0021], ["Ga", 0.6547, 0.8228, 0.0011], ["Ga", 0.5027, 0.0145, 0.0109], ["Ga", 0.6671, 0.3391, 0.9991], ["Ga", 0.8287, 0.672, 0.9995], ["Ga", 0.8198, 0.1464, 0.9994], ["N", 0.1725, 0.6607, 0.0126], ["N", 0.3318, 0.0097, 0.0126], ["N", 0.1697, 0.1734, 0.0114], ["N", 0.3298, 0.4979, 0.0165], ["N", 0.5021, 0.848, 0.0166], ["N", 0.5041, 0.3468, 0.0123], ["N", 0.6718, 0.6715, 0.0173], ["N", 0.8345, 0.988, 0.0124], ["N", 0.6719, 0.1777, 0.0157], ["N", 0.8336, 0.5055, 0.0129], ["N", 0.0103, 0.8325, 0.0102], ["N", 0.992, 0.3253, 0.0117], ["Ga", 0.1667, 0.6654, 0.0546], ["Ga", 0.3287, 0.0008, 0.0557], ["Ga", 0.1666, 0.1678, 0.0538], ["Ga", 0.3322, 0.4985, 0.0569], ["Ga", 0.5004, 0.833, 0.0577], ["Ga", 0.5004, 0.3352, 0.0546], ["Ga", 0.6678, 0.6668, 0.0574], ["Ga", 0.8346, 0.9978, 0.0545], ["Ga", 0.6707, 0.1712, 0.0572], ["Ga", 0.8336, 0.5013, 0.0548], ["Ga", 0.0012, 0.8335, 0.0534], ["Ga", 0.9995, 0.3326, 0.0542], ["N", 0.0, 0.5, 0.0693], ["N", 0.1667, 0.8333, 0.0693], ["N", 0.0, 0.0, 0.0693], ["N", 0.1667, 0.3333, 0.0693], ["N", 0.3333, 0.6667, 0.0693], ["N", 0.3333, 0.1667, 0.0693], ["N", 0.5, 0.5, 0.0693], ["N", 0.6667, 0.8333, 0.0693], ["N", 0.5, 0.0, 0.0693], ["N", 0.6667, 0.3333, 0.0693], ["N", 0.8333, 0.6667, 0.0693], ["N", 0.8333, 0.1667, 0.0693], ["Ga", 0.0, 0.5, 0.1112], ["Ga", 0.1667, 0.8333, 0.1112], ["Ga", 0.0, 0.0, 0.1112], ["Ga", 0.1667, 0.3333, 0.1112], ["Ga", 0.3333, 0.6667, 0.1112], ["Ga", 0.3333, 0.1667, 0.1112], ["Ga", 0.5, 0.5, 0.1112], ["Ga", 0.6667, 0.8333, 0.1112], ["Ga", 0.5, 0.0, 0.1112], ["Ga", 0.6667, 0.3333, 0.1112], ["Ga", 0.8333, 0.6667, 0.1112], ["Ga", 0.8333, 0.1667, 0.1112], ["N", 0.1667, 0.6667, 0.1249], ["N", 0.3333, 1.0, 0.1249], ["N", 0.1667, 0.1667, 0.1249], ["N", 0.3333, 0.5, 0.1249], ["N", 0.5, 0.8333, 0.1249], ["N", 0.5, 0.3333, 0.1249], ["N", 0.6667, 0.6667, 0.1249], ["N", 0.8333, 1.0, 0.1249], ["N", 0.6667, 0.1667, 0.1249], ["N", 0.8333, 0.5, 0.1249], ["N", 0.0, 0.8333, 0.1249], ["N", 1.0, 0.3333, 0.1249], ["Ga", 0.1667, 0.6667, 0.1668], ["Ga", 0.3333, 1.0, 0.1668], ["Ga", 0.1667, 0.1667, 0.1668], ["Ga", 0.3333, 0.5, 0.1668], ["Ga", 0.5, 0.8333, 0.1668], ["Ga", 0.5, 0.3333, 0.1668], ["Ga", 0.6667, 0.6667, 0.1668], ["Ga", 0.8333, 1.0, 0.1668], ["Ga", 0.6667, 0.1667, 0.1668], ["Ga", 0.8333, 0.5, 0.1668], ["Ga", 0.0, 0.8333, 0.1668], ["Ga", 1.0, 0.3333, 0.1668], ["N", 0.0, 0.5, 0.1806], ["N", 0.1667, 0.8333, 0.1806], ["N", 0.0, 0.0, 0.1806], ["N", 0.1667, 0.3333, 0.1806], ["N", 0.3333, 0.6667, 0.1806], ["N", 0.3333, 0.1667, 0.1806], ["N", 0.5, 0.5, 0.1806], ["N", 0.6667, 0.8333, 0.1806], ["N", 0.5, 0.0, 0.1806], ["N", 0.6667, 0.3333, 0.1806], ["N", 0.8333, 0.6667, 0.1806], ["N", 0.8333, 0.1667, 0.1806], ["Ga", 0.0, 0.5, 0.2225], ["Ga", 0.1667, 0.8333, 0.2225], ["Ga", 0.0, 0.0, 0.2225], ["Ga", 0.1667, 0.3333, 0.2225], ["Ga", 0.3333, 0.6667, 0.2225], ["Ga", 0.3333, 0.1667, 0.2225], ["Ga", 0.5, 0.5, 0.2225], ["Ga", 0.6667, 0.8333, 0.2225], ["Ga", 0.5, 0.0, 0.2225], ["Ga", 0.6667, 0.3333, 0.2225], ["Ga", 0.8333, 0.6667, 0.2225], ["Ga", 0.8333, 0.1667, 0.2225], ["N", 0.1667, 0.6667, 0.2362], ["N", 0.3333, 1.0, 0.2362], ["N", 0.1667, 0.1667, 0.2362], ["N", 0.3333, 0.5, 0.2362], ["N", 0.5, 0.8333, 0.2362], ["N", 0.5, 0.3333, 0.2362], ["N", 0.6667, 0.6667, 0.2362], ["N", 0.8333, 1.0, 0.2362], ["N", 0.6667, 0.1667, 0.2362], ["N", 0.8333, 0.5, 0.2362], ["N", 0.0, 0.8333, 0.2362], ["N", 1.0, 0.3333, 0.2362], ["H", 0.3333, 1.0, 0.258], ["H", 0.1667, 0.1667, 0.258], ["H", 0.3333, 0.5, 0.258], ["H", 0.5, 0.8333, 0.258], ["H", 0.6667, 0.6667, 0.258], ["H", 0.6667, 0.1667, 0.258], ["H", 0.8333, 0.5, 0.258], ["H", 0.0, 0.8333, 0.258], ["H", 1.0, 0.3333, 0.258], ["N", 0.764, 0.3327, 0.9067], ["Y", 0.2611, 0.8715, 0.7306], ["Y", 0.6653, 0.7555, 0.6638], ["N", 0.9564, 0.392, 0.8525], ["O", 0.4337, 0.0417, 0.759], ["Y", 0.8447, 0.9191, 0.7767], ["O", 0.9417, 0.9528, 0.6379], ["N", 0.938, 0.0653, 0.7348], ["O", 0.6351, 0.2236, 0.8064], ["O", 0.4224, 0.7168, 0.9187], ["Y", 0.0123, 0.7971, 0.6615], ["O", 0.5227, 0.6246, 0.6981], ["Y", 0.932, 0.7299, 0.8095], ["O", 0.81, 0.84, 0.6979], ["O", 0.759, 0.6623, 0.962], ["O", 0.3113, 0.7031, 0.7179], ["N", 0.9718, 0.4859, 0.9576], ["O", 0.0463, 0.9916, 0.8017], ["Y", 0.5586, 0.8549, 0.8812], ["N", 0.6272, 0.9362, 0.6801], ["N", 0.1191, 0.0469, 0.686], ["O", 0.4848, 0.4543, 0.8213], ["O", 0.2832, 0.4448, 0.7389], ["O", 0.2609, 0.0814, 0.9071], ["N", 0.9566, 0.7084, 0.9027], ["Y", 0.5632, 0.2026, 0.7223], ["O", 0.7994, 0.5822, 0.8526], ["Y", 0.3457, 0.4566, 0.6703], ["O", 0.5091, 0.0086, 0.9089], ["Y", 0.3757, 0.8215, 0.6682], ["Y", 0.5284, 0.0981, 0.8439], ["Y", 0.5914, 0.4019, 0.7844], ["Hf", 0.7292, 0.9611, 0.7179], ["O", 0.3148, 0.0321, 0.8307], ["N", 0.5674, 0.2431, 0.6393], ["O", 0.1508, 0.2546, 0.8347], ["O", 0.4119, 0.0137, 0.6946], ["N", 0.2503, 0.8162, 0.9575], ["Hf", 0.842, 0.2408, 0.8817], ["O", 0.9976, 0.5336, 0.6434], ["O", 0.5758, 0.6717, 0.8649], ["O", 0.9976, 0.4522, 0.727], ["Y", 0.9311, 0.2455, 0.7499], ["N", 0.0312, 0.7501, 0.7074], ["Hf", 0.6675, 0.1199, 0.659], ["Y", 0.1262, 0.8916, 0.9293], ["O", 0.5154, 0.9668, 0.6349], ["O", 0.5953, 0.4725, 0.9135], ["O", 0.6688, 0.3138, 0.9597], ["Y", 0.5604, 0.4592, 0.8655], ["Y", 0.5094, 0.2184, 0.9188], ["O", 0.0847, 0.7085, 0.8377], ["O", 0.5246, 0.5184, 0.6415], ["Y", 0.5499, 0.6846, 0.8162], ["Y", 0.1842, 0.4304, 0.8663], ["Y", 0.2713, 0.398, 0.7978], ["O", 0.4869, 0.2366, 0.8703], ["O", 0.2117, 0.4042, 0.9598], ["Y", 0.2084, 0.2365, 0.9325], ["Y", 0.1862, 0.5812, 0.9374], ["O", 0.3592, 0.6334, 0.778], ["O", 0.0733, 0.4057, 0.7822], ["Hf", 0.9976, 0.9114, 0.72], ["O", 0.9039, 0.7794, 0.7587], ["N", 0.2283, 0.2521, 0.6364], ["N", 0.9614, 0.2326, 0.9146], ["N", 0.2212, 0.8766, 0.6437], ["O", 0.3527, 0.6411, 0.643], ["O", 0.8367, 0.1295, 0.792], ["O", 0.7987, 0.6501, 0.6437], ["O", 0.9995, 0.9942, 0.8709], ["Y", 0.8648, 0.0145, 0.9323], ["O", 0.3481, 0.2704, 0.7734], ["Y", 0.5651, 0.6367, 0.9329], ["Y", 0.8237, 0.7794, 0.8738], ["N", 0.785, 0.8222, 0.8218], ["Y", 0.2376, 0.1341, 0.8631], ["Hf", 0.1843, 0.5676, 0.7493], ["O", 0.1838, 0.0195, 0.7419], ["Y", 0.6368, 0.4249, 0.6669], ["N", 0.4314, 0.3036, 0.6939], ["Hf", 0.983, 0.588, 0.871], ["Y", 0.2626, 0.7248, 0.8113], ["Y", 0.2471, 0.2344, 0.7245], ["Hf", 0.0466, 0.1419, 0.6598], ["O", 0.4848, 0.8824, 0.8195], ["N", 0.8677, 0.1904, 0.6451], ["N", 0.624, 0.8498, 0.7528], ["Y", 0.9008, 0.5888, 0.7433], ["O", 0.3679, 0.2172, 0.9575], ["Y", 0.9668, 0.3982, 0.6776], ["N", 0.1484, 0.7143, 0.7687], ["O", 0.1186, 0.3229, 0.685], ["O", 0.3027, 0.5694, 0.8322], ["Y", 0.5981, 0.0177, 0.7795], ["Hf", 0.4873, 0.64, 0.7416], ["Y", 0.2558, 0.0557, 0.787], ["O", 0.7127, 0.128, 0.7366], ["O", 0.1414, 0.5779, 0.8926], ["Y", 0.808, 0.5388, 0.9335], ["O", 0.7338, 0.2923, 0.6867], ["N", 0.042, 0.016, 0.9541], ["Y", 0.8736, 0.3533, 0.8092], ["N", 0.5017, 0.6871, 0.9747], ["O", 0.2961, 0.3429, 0.8895], ["N", 0.7445, 0.0809, 0.9614], ["O", 0.7101, 0.8309, 0.9097], ["O", 0.681, 0.4045, 0.742], ["Hf", 0.8367, 0.2854, 0.9436], ["Y", 0.923, 0.0614, 0.8345], ["Y", 0.3344, 0.1115, 0.6634], ["O", 0.8344, 0.5181, 0.7913], ["O", 0.5781, 0.5848, 0.7704], ["N", 0.72, 0.0593, 0.8602], ["Y", 0.4804, 0.8931, 0.9472]]}, "definitions": "The barrier for holes is the channel's valence edge less the insulator's, and that for electrons is the insulator's conduction edge less the channel's. By our own rule, the glass's valence edge passes over one filled level for every 20 anions, which in oxides usually puts it 0.2 to 0.7 eV under the highest, and with nitrogen can put it further. Its conduction edge passes over up to as many empty levels that are spread over fewer than ten atoms.", "run_times": ["r²SCAN and HSE06 on the channel's crystal (4 atoms): 11 s on 16 vCPUs (Intel Xeon).", "melt, quench and vibrations of the glass with PET-MAD, 6 runs (98 atoms): 739 to 2,068 s each on 4 vCPUs (AMD EPYC, Intel Xeon).", "r²SCAN relaxation of the glass in the DFT code, 6 runs (98 atoms): 296 to 1,064 s each on 16 vCPUs (AMD EPYC, Intel Xeon).", "levels of the glass in the DFT code, once with HSE06 and twice with dielectric-dependent PBE0, 6 runs (98 atoms): 230 to 785 s each on 16 vCPUs (AMD EPYC, Intel Xeon).", "melt and quench of the insulator on the channel with PET-MAD, 10 runs (283 atoms): 484 to 1,239 s each on 16 vCPUs (AMD EPYC, Intel Xeon).", "r²SCAN relaxation of the stack in the DFT code, 10 runs (373 atoms): 462 to 1,413 s each on 16 vCPUs (Intel Xeon)."]}